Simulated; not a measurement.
{"title": "Ga(CH₃)₃(g) → Ga(CH₃)₂* + CH₃*, at two atoms of one trimer (bare As and bare As) on GaAs(111)B-2×2", "sort": "dissociative adsorption", "process": "epitaxy on GaAs from the vapour, or its doping, pretreatment or contamination", "equation": "Ga(CH₃)₃(g) → Ga(CH₃)₂* + CH₃*", "surface": "GaAs(111)B-2×2: one As trimer and one rest atom in each 2×2 unit. It is clean. The site is two atoms of one trimer (As and As), which are bare. In the equation, * marks a group on the surface.", "molecules": ["trimethylgallium"], "series": [{"series": "dissociative adsorption, as the face changes (reaction: Ga(CH₃)₃(g) → Ga(CH₃)₂* + CH₃*; crystal: GaAs; cover of the other sites: none)", "what_changes": "the face", "here": "(111)B-2×2, at two atoms of one trimer (bare As and bare As)"}, {"series": "dissociative adsorption, as the reaction changes (crystal: GaAs; face: (111)B-2×2; cover of the other sites: none; at two atoms of one trimer (bare As and bare As))", "what_changes": "the reaction", "here": "Ga(CH₃)₃(g) → Ga(CH₃)₂* + CH₃*"}, {"series": "dissociative adsorption, as the crystal changes (reaction: Ga(CH₃)₃(g) → Ga(CH₃)₂* + CH₃*; face: (111)B-2×2; cover of the other sites: none; at two atoms of one trimer (bare As and bare As))", "what_changes": "the crystal", "here": "GaAs"}], "method": {"slab": "The slab has 6 atomic layers, and was built at the bulk's r²SCAN+rVV10 lattice constants. Its lowest two layers are held, as is the underside's ending of H on three dangling bonds in four and AsH₃ on the fourth. The top's reconstruction and cover were chosen, and weren't tested against others. For this record DFT relaxed all but the 45 held atoms of the slab's 102 (Ga₃₆As₄₈H₁₈), in a periodic cell of 13.83 by 13.83 Å at 60° (1.66 nm²) that is 30 Å high.", "dft": "Plane-wave PAW DFT in our DFT code, with a cutoff of 510 eV (around which the plane waves fade out), a 2×2 mesh of k-points shifted from Γ by 0.5 and 0.5 of a step, Gaussian smearing of 0.02 eV and a dipole correction. Each gas is one molecule in a box, at the same cutoff. Structures were converged on r²SCAN+rVV10's own forces, to 0.03 eV/Å unless a doubt says otherwise, by our optimiser, in which a learned potential only chooses the next point. Each energy is then a single point with a search for lower electronic states, magnetic ones included. The values in HSE06-D3(BJ), rev-vdW-DF2, RPBE and ωB97M-V are such single points on r²SCAN+rVV10's structures, and not those methods' own minima or saddles. RPBE has no dispersion term, so can put a state that dispersion binds, as it does a large adsorbed molecule, far too high.", "search": "Paths were searched with the potential PET-MAD (PET-MAD-S 1.6, learned from r²SCAN without spin), with D3(BJ) added. From 2 choices of reacting atoms it relaxed 112 poses with the bonds half made, tried to climb from 21 of them to saddles, and drove the bonds from 10 other starts, and found 15 paths, repeats included. 4 of the lowest paths were then tried in DFT. The record gives one that runs downhill from the gas if there is one, and otherwise the lowest, preferring those without side reactions. Each saddle has a negative curvature in DFT, and was followed down on both sides. A lower path, or another reaction altogether, may exist. Any barrier between the gas and the path's start wasn't searched for in DFT.", "zero_point_terms": "They are harmonic, from the vibrations of 18 atoms at and around the reacting bonds, with all the others held. Each is for r²SCAN+rVV10's own states, and needn't suit a method whose value is between others.", "warnings": "The optimiser's points go through the program's interface for dynamics, which can warn of a trajectory's energy whenever the search jumps to an unrelated structure. A real change of electronic state at a given structure shows against its single point, and is then listed as a doubt."}, "known_errors": ["This sort of step missed our check against measurements. Against 3 measured activation energies of hydrides' and HCl's sticking on Si(001) and Ge(001), with zero-point terms added and the lowest of our mechanisms for each, r²SCAN+rVV10 was off by 0.33 eV on average (98% of their mean size), and too low in each. On the same structures the error was 0.26 eV (77%) in HSE06-D3(BJ), 0.21 eV (62%) in rev-vdW-DF2, 0.19 eV (57%) in RPBE. An apparent activation energy of sticking is only a rough measure of the saddle's energy from the gas.", "In 94 random steps of this kind, a second search with two to four times the tries found a path more than 0.1 eV lower, or one with no barrier, in 6, where barriers averaged 1.0 eV. Six slower ones hadn't ended, and neither search can find a mechanism that wasn't among its routes.", "On our structures, mostly of non-metals, VASP's single points repeated 133 of r²SCAN+rVV10's barriers to 0.008 eV on average (1% of their mean size), and 159 reaction energies to 0.012 eV (1%). A finer k-mesh moved such values by under 0.01 eV on average (under 1%), and by 0.17 eV at most.", "Energies are electronic ones, extrapolated to no smearing, with no zero-point, thermal or entropy terms and no spin–orbit coupling. They hold for this slab and coverage, and the slab's size wasn't varied for this case."], "doubts": ["Some of these results are doubtful; see the notes after them."], "reacting_bonds": {"site_and_mechanism": "Ga(CH₃)₂ goes to a surface As atom and CH₃ to the other", "bonds_to_form": ["Ga103–As98", "C104–As97"], "bonds_to_break": ["Ga103–C104"], "bonds_free_to_break_or_stay": ["As97–As98"]}, "outcome": "One saddle was found on the path.", "values": [{"quantity": "barrier", "definition": "The energy of the saddle less that of the path's start.", "eV": {"r²SCAN+rVV10": 1.4, "HSE06-D3(BJ)": 1.49, "rev-vdW-DF2": 1.29, "RPBE": 1.23, "ωB97M-V": 1.57}, "agreement": "The slab's 4 methods with dispersion span 0.28 eV, or 20% of r²SCAN+rVV10's value.", "zero_point_term_to_add_eV": {"r²SCAN+rVV10": 0.0}}, {"quantity": "saddle's energy from the gas", "definition": "The energy of the saddle less that of the reactants apart. It's negative where the saddle lies below the gas's level.", "eV": {"r²SCAN+rVV10": 0.85, "HSE06-D3(BJ)": 0.78, "rev-vdW-DF2": 0.81, "RPBE": 1.5, "ωB97M-V": 1.02}, "agreement": "The slab's 4 methods with dispersion agree on the sign, and span 0.24 eV, or 28% of r²SCAN+rVV10's value. RPBE, without dispersion, has the same sign as r²SCAN+rVV10.", "zero_point_term_to_add_eV": {"r²SCAN+rVV10": 0.04}}, {"quantity": "reverse barrier, with further reactions", "definition": "The energy of the saddle less that of the path's end. It isn't that of the equation as written, since other bonds have changed too (in the path's end, As4–As97 parted).", "eV": {"r²SCAN+rVV10": 0.7, "HSE06-D3(BJ)": 0.8, "rev-vdW-DF2": 0.64, "RPBE": 0.51, "ωB97M-V": 0.82}, "agreement": "The slab's 4 methods with dispersion span 0.18 eV, or 26% of r²SCAN+rVV10's value.", "zero_point_term_to_add_eV": {"r²SCAN+rVV10": -0.04}}, {"quantity": "largest rise", "definition": "Each method's own largest rise from one state to a later one, between the reactants and the products, among the states that it calculated. In r²SCAN+rVV10 it's from the path's start to the saddle.", "eV": {"r²SCAN+rVV10": 1.4, "HSE06-D3(BJ)": 1.49, "rev-vdW-DF2": 1.29, "RPBE": 1.5, "ωB97M-V": 1.57}, "agreement": "The slab's 4 methods with dispersion span 0.28 eV, or 20% of r²SCAN+rVV10's value.", "zero_point_term_to_add_eV": {"r²SCAN+rVV10": 0.0}}, {"quantity": "adsorption energy", "definition": "The energy of the path's start less that of the reactants apart. It's negative where the gas binds, before it reacts. Only places near the reacting sites were searched.", "eV": {"r²SCAN+rVV10": -0.55, "HSE06-D3(BJ)": -0.71, "rev-vdW-DF2": -0.47, "RPBE": 0.27, "ωB97M-V": -0.56}, "agreement": "The slab's 4 methods with dispersion agree on the sign, and span 0.24 eV, or 44% of r²SCAN+rVV10's value. RPBE, without dispersion, has the opposite sign to r²SCAN+rVV10.", "zero_point_term_to_add_eV": {"r²SCAN+rVV10": 0.04}}, {"quantity": "reaction energy, with further reactions", "definition": "The energy of the path's end less that of the reactants apart. It's negative where the step releases energy. The product is the minimum in which this path ends, and may not be the lowest. It isn't that of the equation as written, since other bonds have changed too (in the path's end, As4–As97 parted).", "eV": {"r²SCAN+rVV10": 0.14, "HSE06-D3(BJ)": -0.02, "rev-vdW-DF2": 0.18, "RPBE": 0.99, "ωB97M-V": 0.19}, "agreement": "The slab's 4 methods with dispersion lie on both sides of zero, and span 0.21 eV, or 150% of r²SCAN+rVV10's value. RPBE, without dispersion, has the same sign as r²SCAN+rVV10.", "zero_point_term_to_add_eV": {"r²SCAN+rVV10": 0.08}}, {"quantity": "reaction energy to the lowest product found", "definition": "The same equation's energy, to the lowest product of a separate search over sites and conformers, which a learned potential proposed and DFT relaxed. No path to that product was calculated. This case's series take this value. Its route or site, before it relaxed: Ga(CH₃)₂ goes to a surface As atom and CH₃ to the other. In it As97 is bonded to C104, As4, As99 and Ga103; As98 is bonded to As6, As99 and Ga103; Ga103 is bonded to C112, C108, As98 and As97; C104 is bonded to H107, H106, H105 and As97.", "eV": {"r²SCAN+rVV10": -0.9, "HSE06-D3(BJ)": -1.17, "rev-vdW-DF2": -0.71, "RPBE": 0.22, "ωB97M-V": -0.97}, "agreement": "The slab's 4 methods with dispersion agree on the sign, and span 0.46 eV, or 51% of r²SCAN+rVV10's value. RPBE, without dispersion, has the opposite sign to r²SCAN+rVV10."}], "rate_constants": {"about": "log₁₀ of rates in s⁻¹ over one saddle at one site, by harmonic transition-state theory. Each takes its method's energies, and r²SCAN+rVV10's quantum vibrations of the atoms that the zero-point terms cover, with those under 50 cm⁻¹ raised to that. The spread is that of the methods with dispersion. It isn't the whole error, since tunnelling, other paths, anharmonic motion and the other atoms' entropy are left out. None is given where a barrier is too low for the theory, or from a molecule that the method binds by under 3kT. They haven't been checked against measurements, and aren't rates of growth or etching.", "tables": [{"of": "From the gas over the saddle. It's for a free site and an ideal gas at 1 Torr, and holds while adsorbed molecules mostly desorb again. None is given where they would mostly fill the site.", "rates": [{"celsius": 400, "log10_per_second": {"r²SCAN+rVV10": -6.7, "HSE06-D3(BJ)": -6.1, "rev-vdW-DF2": -6.4, "RPBE": -11.5, "ωB97M-V": -7.9}, "spread_in_decades": 1.8}, {"celsius": 550, "log10_per_second": {"r²SCAN+rVV10": -5.3, "HSE06-D3(BJ)": -4.9, "rev-vdW-DF2": -5.1, "RPBE": -9.3, "ωB97M-V": -6.4}, "spread_in_decades": 1.5}, {"celsius": 700, "log10_per_second": {"r²SCAN+rVV10": -4.4, "HSE06-D3(BJ)": -4.0, "rev-vdW-DF2": -4.2, "RPBE": -7.7, "ωB97M-V": -5.2}, "spread_in_decades": 1.2}]}, {"of": "From the path's start over the saddle. The molecule can desorb instead, so this doesn't rank gases by how readily they react.", "rates": [{"celsius": 400, "log10_per_second": {"r²SCAN+rVV10": 1.8, "HSE06-D3(BJ)": 1.1, "rev-vdW-DF2": 2.7, "RPBE": null, "ωB97M-V": 0.5}, "spread_in_decades": 2.2}, {"celsius": 550, "log10_per_second": {"r²SCAN+rVV10": 3.8, "HSE06-D3(BJ)": 3.2, "rev-vdW-DF2": 4.4, "RPBE": null, "ωB97M-V": 2.7}, "spread_in_decades": 1.7}, {"celsius": 700, "log10_per_second": {"r²SCAN+rVV10": 5.1, "HSE06-D3(BJ)": 4.6, "rev-vdW-DF2": 5.7, "RPBE": null, "ωB97M-V": 4.2}, "spread_in_decades": 1.5}]}]}, "states": {"about": "All of these are r²SCAN+rVV10's, unless a key names another method. An atom's number is its place in the cell, and a bonded neighbour is any atom within about 1.3 times the sum of the covalent radii, which at a saddle can be a mere contact. Energies count from the surface before the step, with any arriving gas far away. An imaginary wavenumber is from DFT's curvature along a direction that the optimiser's model gave, so its size is a lower limit. Bader's charges are left out where their basins were doubtful, and on a slab with covalent bonds between like atoms, where their signs can mislead. Löwdin's are on another scale, and are too positive by the electrons that their orbitals miss, as their mean shows. A slab's gap and edges are those of the whole thin slab at its k-points, surface states and underside included, so they aren't the material's own. Those points omit Γ, so they can overstate even the slab's gap, and serve only to compare states. Where a molecule has no bound empty level, its LUMO is a state of its box. The dipole is the whole cell's, and is positive where its positive end is on top.", "in_order": [{"state": "the surface before the step", "is": "a minimum", "lengths_Å": {"As97–As98": 2.48}, "bonded_neighbours_Å": {"As97": "As4 2.45, As98 2.48, As99 2.49", "As98": "As6 2.45, As99 2.48, As97 2.48"}, "loewdin_charges_e": {"As97": 0.08, "As98": 0.08, "mean of all atoms": 0.03}, "gap_eV": {"r²SCAN+rVV10": 1.77, "HSE06-D3(BJ)": 2.16}, "band_edges_from_the_vacuum_eV": {"r²SCAN+rVV10": {"highest_filled": -5.3, "lowest_empty": -3.53}, "HSE06-D3(BJ)": {"highest_filled": -5.48, "lowest_empty": -3.32}}, "dipole_e_Å": -1.54}, {"state": "the arriving gas", "is": "a molecule of GaC₃H₉", "lengths_Å": {"Ga103–C104": 1.96}, "bonded_neighbours_Å": {"Ga103": "C108 1.96, C104 1.96, C112 1.96", "C104": "H106 1.09, H107 1.09, H105 1.09, Ga103 1.96"}, "loewdin_charges_e": {"Ga103": 0.96, "C104": -0.8, "mean of all atoms": 0.03}, "homo_lumo_gap_eV": {"r²SCAN+rVV10": 5.45, "HSE06-D3(BJ)": 6.18}}, {"state": "the path's start", "is": "a minimum", "energy_eV": -0.55, "lengths_Å": {"Ga103–As98": 2.78, "C104–As97": 4.45, "Ga103–C104": 1.97, "As97–As98": 2.47}, "bonded_neighbours_Å": {"As97": "As4 2.44, As98 2.47, As99 2.50", "As98": "As6 2.44, As97 2.47, As99 2.47, Ga103 2.78", "Ga103": "C108 1.97, C104 1.97, C112 1.98, As98 2.78", "C104": "H106 1.09, H107 1.09, H105 1.09, Ga103 1.97"}, "loewdin_charges_e": {"As97": 0.09, "As98": 0.17, "Ga103": 0.75, "C104": -0.78, "mean of all atoms": 0.03}, "gap_eV": {"r²SCAN+rVV10": 1.76, "HSE06-D3(BJ)": 2.15}, "dipole_e_Å": -1.67}, {"state": "the saddle", "is": "a saddle", "energy_eV": 0.85, "lengths_Å": {"Ga103–As98": 2.58, "C104–As97": 2.3, "Ga103–C104": 2.35, "As97–As98": 2.54}, "angles_deg": {"C104–Ga103–As98": 93, "As97–As98–Ga103": 69, "Ga103–C104–As97": 77, "As98–As97–C104": 95}, "imaginary_wavenumber_per_cm": 148, "bonded_neighbours_Å": {"As97": "C104 2.30, As99 2.48, As98 2.54, As4 2.98, Ga103 2.88", "As98": "As6 2.43, As99 2.46, As97 2.54, Ga103 2.58", "Ga103": "C108 1.94, C112 1.95, C104 2.35, As98 2.58, As97 2.88", "C104": "H106 1.09, H107 1.09, H105 1.10, As97 2.30, Ga103 2.35"}, "loewdin_charges_e": {"As97": 0.29, "As98": 0.13, "Ga103": 0.74, "C104": -0.69, "mean of all atoms": 0.03}, "gap_eV": {"r²SCAN+rVV10": 1.64, "HSE06-D3(BJ)": 2.07}, "dipole_e_Å": -0.83}, {"state": "the path's end", "is": "a minimum", "energy_eV": 0.14, "lengths_Å": {"Ga103–As98": 2.68, "C104–As97": 2.0, "Ga103–C104": 4.01, "As97–As98": 2.44}, "bonded_neighbours_Å": {"As97": "C104 2.00, As98 2.44, As99 2.49", "As98": "As6 2.42, As97 2.44, As99 2.47, Ga103 2.68", "Ga103": "C112 1.95, C108 1.95, As98 2.68, As100 2.70", "C104": "H106 1.09, H105 1.09, H107 1.09, As97 2.00"}, "loewdin_charges_e": {"As97": 0.3, "As98": 0.14, "Ga103": 0.61, "C104": -0.63, "mean of all atoms": 0.03}, "gap_eV": {"r²SCAN+rVV10": 1.35, "HSE06-D3(BJ)": 1.76}, "dipole_e_Å": -0.83, "other_bonds_since_the_reactants": "As100–Ga103 formed, and As4–As97 parted"}]}, "structures": {"about": "Positions in Å of the reacting groups and the atoms that hold them, with the vacuum along +z. The slab is periodic in its plane, so two bonded atoms may be printed a cell apart. The minima and saddles are r²SCAN+rVV10's.", "the path's start": "As4 8.10 2.06 16.14; As6 11.45 3.98 16.18; As97 8.44 2.70 18.47; As98 10.58 3.94 18.46; As99 8.45 5.20 18.51; As100 15.48 6.79 18.53; Ga103 12.03 3.23 20.73; C104 10.78 4.08 21.99; H105 11.15 3.94 23.01; H106 10.69 5.16 21.82; H107 9.78 3.64 21.95; C108 11.97 1.27 20.50; H109 10.94 0.89 20.50; H110 12.45 0.94 19.58; H111 12.49 0.81 21.34; C112 13.60 4.24 20.10; H113 14.48 4.02 20.71; H114 13.86 4.00 19.07; H115 13.42 5.32 20.16", "the saddle": "As4 8.08 2.00 16.48; As6 11.47 4.00 16.10; As97 8.94 3.27 19.04; As98 10.96 4.66 18.37; As99 8.74 5.69 18.53; As100 15.37 6.77 18.48; Ga103 11.29 3.58 20.69; C104 9.02 3.85 21.26; H105 9.46 3.21 22.04; H106 9.14 4.90 21.51; H107 7.96 3.61 21.28; C108 11.77 1.69 20.61; H109 11.19 1.14 19.88; H110 12.83 1.61 20.33; H111 11.64 1.24 21.59; C112 11.94 5.06 21.76; H113 11.79 4.86 22.83; H114 13.02 5.18 21.59; H115 11.45 5.99 21.50", "the path's end": "As4 8.05 1.95 16.60; As6 11.49 4.04 16.14; As97 9.32 3.72 19.45; As98 11.21 4.86 18.40; As99 9.04 6.04 18.56; As100 15.16 6.77 18.30; Ga103 13.17 5.89 19.90; C104 9.71 4.41 21.28; H105 10.41 3.73 21.76; H106 10.11 5.42 21.29; H107 8.77 4.40 21.84; C108 13.94 4.27 20.68; H109 14.21 3.56 19.90; H110 14.83 4.53 21.25; H111 13.21 3.81 21.34; C112 12.42 7.56 20.57; H113 11.64 7.35 21.30; H114 13.21 8.15 21.05; H115 11.99 8.14 19.75"}, "notes_on_the_results": {"doubts": ["By the path's end, As4–As97 parted too. The equation doesn't show that, and the energies include it."]}, "run_times": ["relaxations with the learned potential PET-MAD and D3(BJ) (102 atoms): 36 s on 8 vCPUs (Intel Xeon).", "search for the step's paths with the learned potential PET-MAD and D3(BJ) (115 atoms): 1,403 s on 16 vCPUs (AMD EPYC).", "r²SCAN+rVV10 relaxation in our DFT code, with the learned potential PET-MAD choosing the steps, 6 runs (102 to 115 atoms): 98 to 323 s each on 16 vCPUs (AMD EPYC, Intel Xeon, Intel Xeon 6975P-C).", "r²SCAN+rVV10 single point in our DFT code, with a search for lower electronic states, 9 runs (102 to 115 atoms): 254 to 523 s each on 16 vCPUs (AMD EPYC, Intel Xeon).", "r²SCAN+rVV10 relaxation of a molecule in our DFT code, with the learned potential PET-MAD choosing the steps (13 atoms): 19 s on 8 vCPUs (AMD EPYC).", "r²SCAN+rVV10 single point of a molecule in our DFT code, with a search for lower electronic states (13 atoms): 30 s on 8 vCPUs (AMD EPYC).", "r²SCAN+rVV10 search for saddles and their ends in our DFT code, with the learned potential PET-MAD choosing the steps (115 atoms): 3,830 s on 16 vCPUs (Intel Xeon).", "rev-vdW-DF2 single point of a molecule in our DFT code, with a search for lower electronic states (13 atoms): 15 s on 8 vCPUs (AMD EPYC).", "RPBE single point of a molecule in our DFT code, with a search for lower electronic states (13 atoms): 14 s on 8 vCPUs (AMD EPYC).", "HSE06-D3(BJ) single point of a molecule in our DFT code, with a search for lower electronic states (13 atoms): 25 s on 8 vCPUs (AMD EPYC).", "ωB97M-V single point of a molecule in our DFT code, with a search for lower electronic states (13 atoms): 55 s on 8 vCPUs (AMD EPYC).", "rev-vdW-DF2 single point in our DFT code, with a search for lower electronic states, 2 runs (102 to 115 atoms): 189 to 288 s each on 16 vCPUs (AMD EPYC, Intel Xeon).", "RPBE single point in our DFT code, with a search for lower electronic states, 2 runs (102 to 115 atoms): 148 to 172 s each on 16 vCPUs (AMD EPYC).", "HSE06-D3(BJ) single point in our DFT code, with a search for lower electronic states (102 atoms): 1,326 s on 32 vCPUs (AMD EPYC).", "ωB97M-V single point in our DFT code, with a search for lower electronic states (102 atoms): 4,846 s on 32 vCPUs (Intel Xeon).", "rev-vdW-DF2 single points on 3 structures in our DFT code, with a search for lower electronic states (115 atoms): 739 s on 16 vCPUs (Intel Xeon).", "RPBE single points on 3 structures in our DFT code, with a search for lower electronic states (115 atoms): 567 s on 16 vCPUs (AMD EPYC).", "HSE06-D3(BJ) single points on 3 structures in our DFT code, with a search for lower electronic states (115 atoms): 5,419 s on 32 vCPUs (AMD EPYC 9755).", "ωB97M-V single points on 3 structures in our DFT code, with a search for lower electronic states (115 atoms): 17,209 s on 32 vCPUs (Intel Xeon).", "r²SCAN+rVV10 force constants by finite differences in our DFT code, 4 runs (102 to 115 atoms): 2,413 to 6,072 s each on 16 vCPUs (AMD EPYC, Intel Xeon).", "r²SCAN+rVV10 force constants by finite differences in our DFT code (13 atoms): 217 s on 8 vCPUs (AMD EPYC).", "search for the lowest product with the learned potential PET-MAD and D3(BJ) (115 atoms): 427 s on 16 vCPUs (Intel Xeon).", "HSE06-D3(BJ) single point in our DFT code, with a search for lower electronic states (115 atoms): 41 s on one H100.", "ωB97M-V single point in our DFT code, with a search for lower electronic states (115 atoms): 114 s on one H100."]}